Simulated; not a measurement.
{"formula": "ZrW2", "space_group": "Fd-3m", "property": "core-level binding energy in X-ray photoemission", "of": {"line": "Zr 3d5/2"}, "method": {"name": "HSE06 without the valence electrons' spin–orbit coupling, with a core electron lifted to the Fermi level on one atom in a supercell of 48 atoms, and the valence electrons relaxed (ΔSCF)", "program": "dft", "known_error": "In our tests without moments, this calculation in HSE06 put 15 measured lines of elements past Ti too low by 0.4 to 2.8 eV, so only differences between one element's crystals should be set against measurements."}, "notes": ["The energies are the calculation's own, with no measured line to set their scale. In the supercell, the DFT code's search for a lower state of the electrons was off. Satellites, vibrations and surfaces are left out."], "caution": "The crystal's structure or ground state is in some doubt; see the notes after the results.", "values": {"binding_energy_from_the_fermi_level_eV": 177.83, "counted_from": "the Fermi level"}, "structure": {"origin_choice": 2, "cell": {"a": 7.632}, "sites": [["Zr", "8a", 0.125, 0.125, 0.125], ["W", "16d", 0.5, 0.5, 0.5]], "relaxed_in": "r²SCAN", "starting_structure": "a measured one from the Crystallography Open Database"}, "ground_state": {"method": "r²SCAN", "program": "dft", "energy_above_hull_meV_per_atom": 0, "magnetic_order": "none"}, "notes_on_the_results": {"notes": ["The same calculation in plain r²SCAN gives 179.19 eV. Part of that difference is the core's own, and alike in all of the element's crystals.", "The remaining notes are on the crystal's structure and ground state.", "Learned potentials relaxed some other structures of this formula and put them higher, and DFT didn't calculate them, so one may still be lower."]}, "run_times": {"this_property": ["HSE06 single point (6 atoms, 6×6×6 k-mesh): 17 s on 16 vCPUs (AMD EPYC).", "HSE06 ΔSCF core-level binding energy from a ground state and a spin-polarised core-hole run (48 atoms, 3×3×3 k-mesh): 15 min on 32 vCPUs (AMD EPYC).", "r²SCAN single point (6 atoms, 6×6×6 k-mesh): 4 s on 4 vCPUs (AMD EPYC).", "r²SCAN ΔSCF core-level binding energy from a ground state and a spin-polarised core-hole run (48 atoms, 3×3×3 k-mesh): 85 s on 16 vCPUs (AMD EPYC).", "Together these used 8.2 vCPU-hours."]}}